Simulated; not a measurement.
{"molecule": "Nb(OMe)", "what": "The cross section and rate for the ionisation of methoxoniobium by electrons, with its polarisability, in the gas", "formula": "CH3NbO", "ligands": {"OMe": "methoxo"}, "about": "Each species is calculated as one molecule in vacuum, in its lowest form found. Molecules are chosen to fill series, and some have never been made.", "series": ["The ions of M(OMe), in the gas", "The ions of NbX, in the gas", "The ions of Nb(OMe)ₙ, in the gas"], "method": {"structure": "The lowest form found of the neutral, a quintet, from starts that the learned potential OrbMol-v2 proposed. It was relaxed in ωB97X-D3(BJ), in PySCF.", "cross_section": "The binary-encounter-Bethe (BEB) model of Kim and Rudd (Phys. Rev. A 50, 3954), a formula with no fitted constant, on the binding and kinetic energies of Hartree–Fock orbitals from PySCF 2.15.1. Those are in def2-TZVP. The level with the largest share (74%) of the orbital that ωB97X-D3(BJ)'s ion lacks is moved to ωB97M-V's vertical ionisation energy, as is any that lies above that, and the others keep Hartree–Fock's energies, which are often too deep. The rates depend strongly on those levels, so they're rougher than the peak. It's the total over all the ions that a collision gives, but leaves out excitation followed by autoionisation. Orbitals of like energies are listed together. Atoms beyond Ne have that basis uncontracted, and SBKJC core potentials, after Huo and Kim (Chem. Phys. Lett. 319, 576). Ionisation from those cores is left out.", "on_G₀W₀'s_levels": "The same sum, on ωB97X-D3(BJ)'s orbitals in that basis, with their binding energies from PySCF's G₀W₀ (density-fitted, by analytic continuation), and with no level moved. Each estimates a band of the photoelectron spectrum, without spin–orbit coupling, though beyond about 20 eV a real band often breaks up into satellites. Levels that DFT puts deeper than 40 eV only keep DFT's energies, and are marked so. A level's make-up is Löwdin's, in the free atoms' orbitals. Each spin has levels of its own, which only roughly stand for the ion's multiplets.", "dipole_and_polarisability": "ωB97M-V without its VV10 term, in PySCF, with all electrons in x2c-TZVPPall and diffuse functions. The polarisability is the electronic part alone, from the dipole in small static fields."}, "checks_against_measurements": ["On 1 measured peak cross section of a transition metal's compound, BEB on Hartree–Fock's levels is off by 0.30 Å² (2.0%), but that is too few to judge. BEB on G₀W₀'s levels is off by 9.7%.", "The rates, and the cross sections away from the peak, aren't checked.", "On 23 measured first photoelectron bands of transition metals' compounds (mostly closed shells), G₀W₀ is off by a mean of 0.25 eV (2.6%) and at most 0.7 eV, which passes the limit of 5% that was set beforehand. Their deeper levels aren't checked.", "On 16 measured polarisabilities (of hydrides, halides, three metallocenes and OsO4), ωB97M-V is off by a mean of 0.31 Å³ (3.6%), which passes the limit of 6% that was set beforehand, as do its trends. It had no case like this one, so this counts as unchecked."], "vertical_ionisation_energy_eV": {"ωB97M-V": 6.47, "PBE0-D3(BJ)": 6.61, "r²SCAN-D4": 6.65, "B2GP-PLYP-D3(BJ)": 6.47, "CCSD(T)": 6.56}, "Hartree–Fock_orbitals_[binding_eV,kinetic_eV,electrons]": [[6.7, 12.5, 1, "moved to the ionisation energy"], [8.5, 46.6, 1], [8.8, 43.9, 2], [11.6, 49.5, 1], [12.0, 51.8, 2], [12.2, 50.3, 1], [16.0, 49.6, 2], [16.5, 33.2, 2], [16.7, 37.6, 2], [24.4, 43.4, 2], [34.9, 70.9, 2], [41.5, 46.3, 2], [43.6, 45.5, 1], [47.0, 44.6, 3], [71.9, 31.0, 1], [75.6, 30.3, 1], [306.4, 436.0, 2], [558.5, 794.4, 2]], "BEB_cross_section_Å²": {"8 eV": 0.499, "10 eV": 1.36, "12 eV": 2.26, "15 eV": 3.67, "20 eV": 5.7, "30 eV": 8.27, "50 eV": 10.1, "70 eV": 10.4, "100 eV": 9.96, "200 eV": 7.87, "500 eV": 4.64, "1000 eV": 2.82}, "its_peak": {"eV": 68, "Å²": 10.4}, "BEB_rate_coefficient_for_Maxwellian_electrons_m³_per_s": {"kT = 2 eV": {"value": 1.5e-15, "with_the_methods'_highest_and_lowest_ionisation_energies": [1.4e-15, 1.5e-15]}, "kT = 3 eV": {"value": 6.7e-15, "with_the_methods'_highest_and_lowest_ionisation_energies": [6.2e-15, 6.7e-15]}, "kT = 5 eV": {"value": 2.7e-14, "with_the_methods'_highest_and_lowest_ionisation_energies": [2.6e-14, 2.7e-14]}, "kT = 10 eV": {"value": 9.6e-14, "with_the_methods'_highest_and_lowest_ionisation_energies": [9.4e-14, 9.6e-14]}}, "on_G₀W₀'s_levels": {"G₀W₀_levels_[binding_eV,kinetic_eV,electrons,make-up]": [[6.7, 19.0, 1, "65% Nb 5s, 23% Nb 4d"], [6.9, 42.2, 1, "78% Nb 4d"], [7.1, 42.7, 2, "96% Nb 4d"], [10.7, 53.3, 3, "65% O 2p"], [11.0, 53.6, 1, "59% O 2p"], [14.8, 49.1, 2, "49% O 2p, 27% C 2p"], [15.3, 32.5, 2, "49% C 2p, 24% H 1s"], [15.5, 38.6, 2, "42% C 2p, 30% O 2p"], [21.8, 45.5, 2, "36% C 2s, 32% H 1s"], [29.8, 71.3, 2, "62% O 2s"], [37.8, 45.9, 2, "100% Nb 4p"], [39.3, 45.0, 1, "94% Nb 4p"], [41.1, 44.9, 3, "98% Nb 4p", "DFT's"], [64.2, 31.1, 1, "99% Nb 4s", "DFT's"], [66.0, 30.8, 1, "99% Nb 4s", "DFT's"], [280.5, 435.6, 2, "99% C 1s", "DFT's"], [522.5, 793.8, 2, "100% O 1s", "DFT's"]], "BEB_cross_section_Å²": {"8 eV": 0.666, "10 eV": 1.87, "12 eV": 3.06, "15 eV": 4.67, "20 eV": 7.11, "30 eV": 9.98, "50 eV": 12.0, "70 eV": 12.2, "100 eV": 11.7, "200 eV": 9.12, "500 eV": 5.32, "1000 eV": 3.22}, "its_peak": {"eV": 66, "Å²": 12.2}, "BEB_rate_coefficient_for_Maxwellian_electrons_m³_per_s": {"kT = 2 eV": 2e-15, "kT = 3 eV": 8.7e-15, "kT = 5 eV": 3.4e-14, "kT = 10 eV": 1.2e-13}, "agreement": "Its first level, at 6.70 eV, is 4% above ωB97M-V's vertical ionisation energy. Its peak is 18% above that on Hartree–Fock's levels, and its rate at kT = 3 eV is 30% above theirs."}, "in_ωB97M-V": {"dipole_moment_D": 0.92, "mean_polarisability_Å³": 15.7}, "atoms_in_ωB97X-D3(BJ)_Å": "Nb 0.000 0.000 0.000; C 1.755 -0.949 2.272; O 0.736 -0.129 1.741; H 1.352 -1.555 3.089; H 2.176 -1.624 1.515; H 2.563 -0.324 2.666", "run_times": ["ωB97X-D3(BJ) relaxations of a neutral species, with its vibrations, and its single points in four functionals and with spin–orbit coupling, and its ions at that structure, its Hartree–Fock orbitals and its dipole in small fields, in PySCF (6 atoms): 1,061 s on 4 vCPUs (AMD EPYC).", "ωB97X-D3(BJ) single points of a neutral and its cation, with the neutral's Hartree–Fock orbitals and G0W0 levels, in PySCF (6 atoms): 31 s on 4 vCPUs (AMD EPYC)."]}